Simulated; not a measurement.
{"formula": "BiSc3S6", "space_group": "P2_1/m", "property": "Seebeck coefficient against doping and temperature", "of": {"carriers": "electrons"}, "method": {"name": "Boltzmann equation at a constant relaxation time, on HSE06's bands with spin–orbit coupling, as our own script fitted them to its levels and r²SCAN's", "program": "The DFT code and BoltzTraP2 26.3.1", "known_error": "In our only tests with gaps over 1 eV in r²SCAN, on three oxides and TiCoSb, whose gaps reach 2.2 eV, it fell short of all 14 measured coefficients, typically by a third. Our checks add no k-points between the lines that a note describes, so a value can occasionally be off by several times what they show, above all where many bands cross near an edge, as in a supercell."}, "notes": ["Each mass is that of one parabolic band with as many electrons and the same conductivity or Seebeck coefficient.", "While one sign of carrier conducts, the coefficient depends on how the relaxation time changes with energy, and not on its length. The second set of values has scattering in proportion to the density of states, which in doped crystals missed measurements by more, nearly always falling short, and sometimes had the wrong sign.", "The highest power factor is sought among the dopings of 10¹⁷ to 10²¹ per cm³ that give the coefficient the carriers' own sign, and leave the Fermi level within 0.5 eV of the gap.", "Doping only moves the Fermi level in the static crystal's bands, which is crude at 10²¹ per cm³. Phonon drag and polarons are left out, and whether the crystal can be so doped or so heated isn't calculated.", "The remaining notes are on the crystal's structure and ground state.", "Without spin–orbit coupling, the gap in r²SCAN of a compound of Pb, Bi or Po can be far wider than the real one, as it is in PbTe and Bi₂Te₃.", "With spin–orbit coupling a gap in r²SCAN is usually too narrow, so it needn't be nearer the real one than the gap without."], "caution": "Some of these results are doubtful; see the notes after them.", "values": {"net_doping_per_cm3": [1e+18, 1e+19, 1e+20, 1e+21], "seebeck_coefficient_microvolt_per_K": {"300 K": [-530, -334, -155, -31], "600 K": [-623, -426, -232, -68], "900 K": [-676, -478, -281, -99]}, "seebeck_coefficient_with_scattering_by_density_of_states_microvolt_per_K": {"300 K": [-456, -260, -89, 20], "600 K": [-561, -364, -173, -11], "900 K": [-622, -424, -228, -50]}, "seebeck_coefficient_by_axis_microvolt_per_K": {"best conducting": {"300 K": [-546, -350, -170, -17], "600 K": [-631, -433, -238, -57], "900 K": [-675, -477, -280, -90]}, "second": {"300 K": [-495, -298, -108, -152], "600 K": [-588, -390, -200, -115], "900 K": [-664, -466, -274, -126]}, "third": {"300 K": [-479, -282, -95, -149], "600 K": [-613, -416, -234, -140], "900 K": [-706, -508, -316, -153]}}, "conductivity_over_relaxation_time_1e18_per_ohm_m_s": {"300 K": [0.021, 0.21, 1.8, 7.4], "600 K": [0.012, 0.12, 1.1, 6.2], "900 K": [0.0079, 0.078, 0.74, 4.8]}, "conductivity_over_relaxation_time_by_axis_1e18_per_ohm_m_s": {"best conducting": {"300 K": [0.045, 0.45, 4.1, 20], "600 K": [0.03, 0.29, 2.8, 16], "900 K": [0.019, 0.19, 1.8, 12]}, "second": {"300 K": [0.013, 0.12, 0.91, 1.5], "600 K": [0.0055, 0.054, 0.46, 2.0], "900 K": [0.0031, 0.031, 0.29, 1.8]}, "third": {"300 K": [0.0049, 0.047, 0.31, 0.83], "600 K": [0.0021, 0.021, 0.18, 1.1], "900 K": [0.0014, 0.014, 0.13, 1.0]}}, "undoped_seebeck_coefficient_microvolt_per_K": {"900 K": 529}, "undoped_seebeck_coefficient_with_scattering_by_density_of_states_microvolt_per_K": {"900 K": 569}, "undoped_seebeck_coefficient_by_axis_microvolt_per_K": {"best conducting": {"900 K": 238}, "second": {"900 K": 910}, "third": {"900 K": 915}}, "undoped_conductivity_over_relaxation_time_1e18_per_ohm_m_s": {"900 K": 2.7e-05}, "undoped_conductivity_over_relaxation_time_by_axis_1e18_per_ohm_m_s": {"best conducting": {"900 K": 4.6e-05}, "second": {"900 K": 2.4e-05}, "third": {"900 K": 1.2e-05}}, "undoped_carriers_of_each_sign_per_cm3": {"900 K": 1000000000000000.0}, "fermi_level_above_the_conduction_band_bottom_eV": {"300 K": [-0.1, -0.04, 0.04, 0.18], "600 K": [-0.27, -0.15, -0.02, 0.15], "900 K": [-0.46, -0.29, -0.1, 0.11]}, "conductivity_mass_in_electron_masses": {"300 K": [1.3, 1.4, 1.6, 3.8], "600 K": [2.3, 2.3, 2.5, 4.5], "900 K": [3.6, 3.6, 3.8, 5.8]}, "seebeck_mass_in_electron_masses": {"300 K": [1.3, 1.3, 1.4, 1.0], "600 K": [1.4, 1.4, 1.4, 1.2], "900 K": [1.4, 1.4, 1.4, 1.2]}, "highest_power_factor_over_relaxation_time_1e10_W_per_m_K2_s": {"300 K": 4.3, "600 K": 6.5, "900 K": 7.3}, "doping_at_that_power_factor_per_cm3": {"300 K": 9e+19, "600 K": 2e+20, "900 K": 3e+20}, "seebeck_coefficient_at_that_power_factor_microvolt_per_K": {"300 K": -163, "600 K": -183, "900 K": -190}, "gap_of_these_bands_eV": 1.97}, "structure": {"cell": {"a": 10.748, "b": 3.813, "c": 10.882, "beta": 109.63}, "sites": [["Bi", "2e", 0.0355, 0.25, 0.1917], ["Sc", "2e", 0.1607, 0.25, 0.5858], ["Sc", "2e", 0.4416, 0.25, 0.337], ["Sc", "2e", 0.6693, 0.25, 0.9953], ["S", "2e", 0.1223, 0.25, 0.97], ["S", "2e", 0.3911, 0.25, 0.5576], ["S", "2e", 0.4801, 0.25, 0.1144], ["S", "2e", 0.7215, 0.25, 0.7715], ["S", "2e", 0.7976, 0.25, 0.247], ["S", "2e", 0.9197, 0.25, 0.5837]], "relaxed_in": "r²SCAN", "starting_structure": "a calculated one from the Alexandria database"}, "ground_state": {"method": "r²SCAN", "program": "dft", "energy_above_hull_meV_per_atom": 47, "magnetic_order": "none"}, "notes_on_the_results": {"notes": ["The bands are r²SCAN's, corrected by a fit to HSE06's own levels at 36 k-points. Near the edges the fit misses a point that is left out of it by about 5 meV, on average.", "The bands have a gap of 1.97 eV, against a gap of 1.56 eV in r²SCAN with spin–orbit coupling.", "Within 0.3 eV of their bottom, the conduction bands have minima at the zone-boundary point k = (0, 0, 0.5) (one valley), at a point near k = (0.5, 0.43, 0) (2 valleys, 0.20 eV higher) and at the zone-boundary point k = (0.5, 0.5, 0) (one valley, 0.23 eV higher). Here k is in the reciprocal axes of the conventional cell. Valleys with a barrier of under 15 meV between them count as one. Where two bands cross, the interpolation can make the crossing look like a valley.", "The sums count the calculated bands' states within 1.2 eV of the band edges, with BoltzTraP2's limit on the Fermi function's argument (fd._FD_XMAX) set to 60. For the second set, our script finds the mean squared velocity at each energy in bins of 0.005 meV, on up to eight randomly shifted k-meshes.", "BoltzTraP2 interpolated the bands from 435 k-points that symmetry leaves distinct, and misses further points near the edges by about 2 meV. The crystal's lattice planes lie up to 10.2 Å apart, so each k-point near a band edge was put on a line of 12 across the zone, at right angles to those planes. As a check, the sums were repeated with lines of half as many, and with a Fourier series that is smoother from one line to the next, each time with other random shifts. That changes the given tables of Seebeck coefficients and conductivities by 2% or less, with a coefficient's size taken as at least 86 μV/K and at most 500.", "The undoped values hang on the gap, and the coefficient above all on the assumption that electrons and holes have the same relaxation time. At 900 K they hold only for a perfect crystal, since a real one's defects can outnumber so few carriers. At 300 and 600 K so few carriers cross the gap that they aren't given.", "The values without an axis are for grains of all orientations side by side. In so low a symmetry the axes are the conductivity's principal ones, which are found anew at each doping and temperature. It can conduct under 5% as well along the third as it does at best, so the coefficient there is of little use."]}, "run_times": {"this_property": ["r²SCAN+SOC single point with band energies, 7 runs (20 atoms, 24 k-points): from 19 s (bands at 6 k-points) to 45 s (bands at 48 k-points) on 16 vCPUs (AMD EPYC), summing to 3.9 min.", "Gaussian-process model of a hybrid's correction to the bands, 3 runs: 1 to 3 s each on 4 vCPUs (AMD EPYC), summing to 6 s.", "HSE06+SOC single point with band energies, 4 runs (20 atoms, 15 k-points, light settings): from 60 s to 89 s (both of those: bands at 9 k-points) on 32 vCPUs (AMD EPYC), summing to 5.1 min.", "r²SCAN+SOC single point with band energies, 4 runs (20 atoms, 24 k-points): from 78 s (bands at 68 k-points) to 2.3 min (bands at 69 k-points) on 16 vCPUs (Intel Xeon), summing to 7.5 min.", "BoltzTraP2, band interpolation and Boltzmann transport, 3 runs (20 atoms, 16 bands): from 13 s to 14 s (both of those: 435 irreducible k-points) on 4 vCPUs (AMD EPYC), summing to 40 s.", "BoltzTraP2, band interpolation and search for valleys (20 atoms, 16 bands, 167 irreducible k-points): 3 s on 4 vCPUs (AMD EPYC).", "Together these used 5.8 vCPU-hours."]}}